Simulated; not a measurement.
{"step": "SiH3Cl* → SiH3* + Cl*", "covered_by": "Si*, 21 in the cell, or 13.7 a nm²", "face": "NbSi₂(10-12)", "about": "Part of a network of reactions for the thermal atomic layer deposition of NbSi2 on itself. The slab was cut from the crystal at rev-vdW-DF2's lattice (a = 4.810, c = 6.607 Å), and is 7.6 Å thick, with its lowest 52% of atoms held and Si outermost. In rev-vdW-DF2 it had the lowest surface energy, by only 1 to 3%, of 24 endings of 6 low-index faces that aren't polar, each in its smallest cell, at chemical potentials midway between those of the film's equilibria with its two neighbouring solids. In rev-vdW-DF2's tests of this slab with Cl, CO and an adatom, a finer k-mesh than the energies' moved an energy of adsorption by up to 0.006 eV (0.5%), a wider cell (where the site was the same) by 0.01 eV (1.0%), and more held layers by 0.03 eV (2.5%), where the percentages are of those energies' mean size.", "method": "Plane-wave PAW DFT in our DFT code. rev-vdW-DF2 made the structures and vibrations, from starts that learned potentials proposed, and r²SCAN+rVV10, optB88-vdW and RPBE are single points on those structures. optB88-vdW is close kin to rev-vdW-DF2, so their agreement shows little. RPBE has no dispersion, so it binds large fragments too weakly, to the slab and to each other. A star marks what is adsorbed. Energies are electronic, with no zero-point energy unless they say so. PET-MAD ran with D3 dispersion. The slab is Nb27Si60, with its lowest 45 atoms held, in a cell of 1.53 nm² by 27.5 Å, with a dipole correction. Its k-mesh is 2×2 shifted for structures and 3×3 shifted for energies, which are extrapolated from a Gaussian smearing of 0.2 eV. Each energy had a search for lower electronic states. rev-vdW-DF2's also tested for a magnet, and the other methods have spin only where it found one. In a bond or a structure the slab's atoms are marked (s) and the layer's (l), and z is from the slab's highest atom under the layer alone. Atoms count as bonded within 1.22 times the sum of their covalent radii plus 0.1 Å, and hollows of different stacking aren't told apart. Wavenumbers are with the slab held still, so by the reduced mass the stretch of a bond to one of its atoms is too low, by up to about half where that atom is much the lighter. The layer is held still too, so the stretch of a heavy atom's bond to one of its light atoms can be several times too low. The layer serves as the surface. Its atoms stay near their places in the lowest arrangement found in which all touch the slab, and none of the slab's moves by over about 1.8 Å. Each energy is taken against that layer alone. Whatever the equation names is added to the whole layer. Whether such a layer would form, or last at a process's temperature, isn't tested here. Each reactant and product is at its lowest found, in a cell of its own with the whole layer. But SiH3Cl* was sought by landing the free molecule, so a lower form may lie behind a barrier. A path may pass through such a form, and the values still count from the given one.", "the_layer_alone_in_rev-vdW-DF2": {"copies_by_their_bonds": {"Si to 1 Nb and 1 Si": 9, "Si to 1 Si": 4, "Si to 2 Nb and 2 Si": 2, "Si to 1 Nb and 3 Si": 2, "Si to 1 Nb and 2 Si": 2, "Si to 2 Nb and 1 Si": 1, "Si to 2 Si": 1}, "contacts_of_bonding_length_between_copies": {"Si–Si": 29}}, "search": "The learned potential PET-MAD began 18 scans and 40 guesses with the bonds half made, and refined the lowest. DFT tried 3 of its lowest paths, and a lower one may exist. Moves between sites are taken to be faster than the step.", "known_errors": ["Against 15 barriers of small molecules on Ru, Rh, Ir and NiAl, derived from measurements (three are those of functionals that match molecular beams, one of them RPBE), the mean absolute error was 0.41 eV (46% of the mean size) in rev-vdW-DF2, 0.50 (55%) in r²SCAN+rVV10, 0.35 (39%) in optB88-vdW and 0.16 (18%) in RPBE. On average rev-vdW-DF2 put the 7 from the gas 0.56 eV (77%) too low, the 5 splittings on the surface 0.29 eV (31%) too low and the 3 recombinations 0.28 eV (22%) too high. In rev-vdW-DF2, 29 differences between them of over 0.2 eV (0.87 on average) were 58% off, and 86% had the right sign. So rev-vdW-DF2 missed our pass mark (0.2 eV and 25%, with differences under 50% off and 85% right in sign). RPBE met it. Trends between faces are barely tested. No measured case had a halogen, a precursor or a large ligand, or was on Mo or a silicide.", "That check is of clean faces. Among spectators only two values were checked, water's binding among O on Ru and CO's barrier to burning among O on Rh (with 0.44 of a layer, against the measured 0.5), and the mean absolute error was 0.18 eV (20% of the mean size) in rev-vdW-DF2, 0.33 (37%) in r²SCAN+rVV10, 0.18 (21%) in optB88-vdW and 0.27 (30%) in RPBE. These are too few for a pass.", "A lower arrangement may exist. A fragment that is no step's reactant has seldom had such a start.", "Of 161 random states and tops on covered faces, a search twice as long from another seed found one lower by over 0.1 eV for 29 (18%), by 1.12 eV at most, and only a higher one for 25. It found one for 1 of the 2 that had none.", "In 14 random cases with no spin in the narrower cells, VASP's r²SCAN+rVV10 gave the saddles' heights over their two ends within 0.008 eV of this program's on average (1.0% of their mean size), and 0.04 eV at worst."], "outcome": "The top is a saddle that was converged on DFT's forces, with a negative curvature along its mode. DFT relaxations from its two sides gave the structures before and after it. Those could stop at 0.05 eV/Å, so either may be a shelf and no true minimum.", "top_above_the_reactants_eV": {"covered": {"rev-vdW-DF2": 0.62, "r²SCAN+rVV10": 0.68, "optB88-vdW": 0.63, "RPBE": 0.66, "range": "0.06 eV, 9% of their mean size (0.06 eV without RPBE)"}, "clean": {"rev-vdW-DF2": 0.22, "r²SCAN+rVV10": 0.23, "optB88-vdW": 0.28, "RPBE": 0.24}}, "top_above_the_free_molecule_eV": {"covered": {"rev-vdW-DF2": 0.23, "r²SCAN+rVV10": 0.3, "optB88-vdW": 0.16, "RPBE": 0.85, "range": "0.69 eV, 179% of their mean size (0.14 eV without RPBE)", "signs": "agree"}, "clean": {"rev-vdW-DF2": -0.78, "r²SCAN+rVV10": -0.8, "optB88-vdW": -0.57, "RPBE": 0.02}}, "top_above_the_products_eV": {"covered": {"rev-vdW-DF2": 1.55, "r²SCAN+rVV10": 1.81, "optB88-vdW": 1.66, "RPBE": 1.7, "range": "0.26 eV, 15% of their mean size (0.26 eV without RPBE)"}, "clean": {"rev-vdW-DF2": 0.83, "r²SCAN+rVV10": 0.93, "optB88-vdW": 0.97, "RPBE": 0.77}}, "reaction_energy_eV": {"covered": {"rev-vdW-DF2": -0.93, "r²SCAN+rVV10": -1.14, "optB88-vdW": -1.04, "RPBE": -1.04, "range": "0.21 eV, 20% of their mean size (0.21 eV without RPBE)", "signs": "agree"}, "clean": {"rev-vdW-DF2": -0.61, "r²SCAN+rVV10": -0.7, "optB88-vdW": -0.69, "RPBE": -0.53}}, "rise_of_the_top_from_the_clean_face_eV": {"rev-vdW-DF2": 1.0, "r²SCAN+rVV10": 1.1, "optB88-vdW": 0.72, "RPBE": 0.83, "range": "0.38 eV, 42% of their mean size (0.38 eV without RPBE)", "signs": "agree"}, "rates": {"about": "By transition-state theory, at kT/h over the highest in free energy of the top and the two sides, with no tunnelling, diffusion or count of equivalent paths. Where two fragments meet, a constant is per site, and is to be multiplied by both coverages. The adsorbate's atoms vibrate harmonically on a rigid slab, with imaginary modes and those under 50 cm⁻¹ raised to that, which understates the entropy of what is loosely bound. They leave out the layer's own vibrations and the entropy of its arrangements.", "°C": [200, 300, 400], "forward": {"rev-vdW-DF2_zero_point_change_to_the_top_eV": -0.04, "rev-vdW-DF2_prefactor_over_the_top_at_300_°C_per_s": "8.1e+11", "log10_rate_constant_per_s": {"rev-vdW-DF2": [5.7, 6.8, 7.6], "r²SCAN+rVV10": [5.0, 6.2, 7.1], "optB88-vdW": [5.6, 6.7, 7.5], "RPBE": [5.3, 6.4, 7.3], "range": [0.7, 0.6, 0.5], "range_without_RPBE": [0.7, 0.6, 0.5]}}, "backward": {"rev-vdW-DF2_zero_point_change_to_the_top_eV": -0.01, "rev-vdW-DF2_prefactor_over_the_top_at_300_°C_per_s": "4.1e+12", "log10_rate_constant_per_s": {"rev-vdW-DF2": [-3.8, -0.9, 1.1], "r²SCAN+rVV10": [-6.6, -3.3, -0.9], "optB88-vdW": [-5.0, -1.9, 0.2], "RPBE": [-5.4, -2.2, 0.0], "range": [2.8, 2.4, 2.0], "range_without_RPBE": [2.8, 2.4, 2.0]}}, "from_the_gas": {"about": "Of an ideal gas that is trapped at every collision, and then either leaves or takes this step, on 15 sites a nm².", "collisions_per_site_and_s_at_10_Pa": [9900.0, 9000.0, 8300.0], "log10_chance_per_collision": {"rev-vdW-DF2": [-5.6, -5.0, -4.5], "r²SCAN+rVV10": [-6.3, -5.6, -5.1], "optB88-vdW": [-4.8, -4.4, -4.0], "RPBE": [-12.2, -10.5, -9.2], "range": [7.4, 6.1, 5.2], "range_without_RPBE": [1.5, 1.2, 1.1]}}}, "in_rev-vdW-DF2": {"apart": {"SiH3Cl*": "no bond to the slab", "Cl*": "Cl to 1 Si", "SiH3*": "Si to 1 Si"}, "along_the_path": {"before": {"eV_against_the_top_on_the_structures_mesh": -0.61, "parting_Si1–Cl5_Å": 2.08, "bonded": "no bond to the slab"}, "top": {"eV_against_the_top_on_the_structures_mesh": 0.0, "parting_Si1–Cl5_Å": 2.32, "bonded": "Si to 1 Si; Cl to 1 Si"}, "after": {"eV_against_the_top_on_the_structures_mesh": -1.44, "parting_Si1–Cl5_Å": 3.65, "bonded": "Si to 1 Si; Cl to 1 Si"}}, "at_the_top": {"bonds_to_the_slab_Å": {"Si1–Si(l)": [2.68], "Cl5–Si(l)": [2.58]}, "own_bonds_Å": {"Si1–H2": 1.5, "Si1–H3": 1.5, "Si1–H4": 1.5, "Si1–Cl5": 2.32}, "bader_charge_e": -0.21, "bader_charges_e": {"Si1": 2.38, "H2": -0.64, "H3": -0.65, "H4": -0.64, "Cl5": -0.67}, "work_function_eV": {"the_layer_alone": 4.68, "with_it": 4.78}, "wavenumbers_cm-1": "205i 43 57 62 129 181 243 512 628 795 929 1013 2063 2099 2107", "structure_Å": "Si1 0.00 0.00 4.65; H2 0.86 1.09 4.09; H3 0.81 -0.59 5.77; H4 -1.21 0.51 5.38; Cl5 0.32 -2.06 3.63; Si(l) -1.53 0.28 2.46; Si(l) -0.22 -1.30 1.22"}}, "notes": ["SiH3Cl* is bound differently on the clean face (Si to 2 Nb and 1 Si; H to 1 Nb (×2)), so the two faces' values are of unlike states.", "SiH3Cl* is taken as it lands from the gas, with no full bond from its Si to the slab. A form with one may be much lower, and may be the one in which it lands on another face.", "In RPBE the reactant lies above the free molecule at this structure, so barriers and rates from that state mean little there."], "notes_on_the_results": {"doubts": ["In rev-vdW-DF2 1 of 4 starts of SiH3Cl* on the clean face didn't stay as they were. The lowest of those became SiH2Cl* + H*, 0.10 eV above the given state, which may be short-lived.", "Cl* moves an atom of the slab or the layer by 1.18 Å, so it doesn't simply lie on the face as that was cut."]}, "run_times": ["a search for a fragment's layers with the learned potential PET-MAD (120 atoms): 4,608 s on 16 vCPUs (AMD EPYC).", "anneals by molecular dynamics, and relaxations with a learned potential, and not DFT (108 atoms): 109 s on one shared H100.", "relaxations with a learned potential, and not DFT (108 atoms): 1 s on one shared H100.", "rev-vdW-DF2 relaxation of a slab in our DFT code, 5 runs (108 atoms): 69 to 102 s each on 16 vCPUs (AMD EPYC).", "rev-vdW-DF2 single point on a slab in our DFT code, with a search for lower electronic states, 4 runs (108 to 113 atoms): 25 to 527 s each on 16 vCPUs (AMD EPYC, Intel Xeon).", "a search for a fragment's poses with the learned potential PET-MAD (113 atoms): 303 s on 16 vCPUs (AMD EPYC).", "a search for a step's saddles with the learned potential PET-MAD (113 atoms): 1,135 s on 16 vCPUs (AMD EPYC).", "rev-vdW-DF2 search for a saddle and its ends in our DFT code, with the learned potential PET-MAD choosing the steps (113 atoms): 1,968 s on 16 vCPUs (Intel Xeon).", "r²SCAN+rVV10 single point on a slab in our DFT code, with a search for lower electronic states, 2 runs (108 to 113 atoms): 249 to 526 s each on 16 vCPUs (Intel Xeon).", "optB88-vdW single point on a slab in our DFT code, with a search for lower electronic states, 2 runs (108 to 113 atoms): 56 to 140 s each on 16 vCPUs (AMD EPYC, Intel Xeon).", "RPBE single point on a slab in our DFT code, with a search for lower electronic states, 2 runs (108 to 113 atoms): 44 to 109 s each on 16 vCPUs (AMD EPYC, Intel Xeon).", "rev-vdW-DF2 force constants of an adsorbate by finite differences in our DFT code (113 atoms): 939 s on 16 vCPUs (Intel Xeon)."]}